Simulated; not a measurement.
{"what": "The least recoil energy that knocks ZnF off a surface, as in sputtering and in the ion step of plasma atomic layer etching", "surface": "bare wurtzite ZnO(10-10), then modified (O replaced by 2 F: 8 in the cell, or 6.0 per nm²)", "kick": "It's given to the group ZnF, led by its Zn, with ligands that it shared with its neighbours, along the outward normal. All its atoms get the same velocity, whereas a real collision usually hits one. Of a recoil of the Zn alone, only 77% would be the motion of the group as a whole, so its threshold could be quite different.", "series": "Other records change the material, its ending, the modifier, its coverage, the kicked atoms or the angle.", "method": "Born–Oppenheimer molecular dynamics in plane-wave PAW DFT, with r²SCAN in VASP, a cutoff of 400 eV and no dipole correction. It has Γ alone, Gaussian smearing of 0.08 eV, whose free energy it follows, and the PAW files F, O and Zn.", "search": "The kicked atoms are given one common velocity, and the rest start still, at 0 K. Velocity Verlet moves them on VASP's forces, with no thermostat and a time step that keeps each move under about 0.1 Å. As bonds stretch, the electrons are solved again from spin-polarised starts, and a lower state is taken. A trial near the threshold then goes back to about where that state became the lower. The energy that it still gains is added to the outward motion of the kicked atoms and their ligands. A trial ends once the leading atom has turned back, or has come clear, with whatever it carries, by 2.5 Å more than the covalent radii's sum and at least 4 Å, or by 0.8 Å less once it's over the whole slab and pulled by under 0.2 eV/Å. One that does neither in 1.6 ps or 700 steps, or that nears the slab's next image, counts as not leaving. One that is clear counts as leaving if it has energy to spare. That is its kinetic energy along the normal, less the binding that remains and the numerical drift of the total energy, of which a hot molecule, or one with atoms that weren't kicked, is charged only its rise's share. The binding comes from the slab and the fragment calculated apart, each neutral and as it stands. Kicks are tried until one that takes it off and one that doesn't lie within 6%. That assumes that a stronger kick never does less, which can fail where the atom runs into others or can take them with it. Where that seemed likely, a weaker kick was tried too.", "limits": "This is one site and one direction, and counts only the first flight. What leaves is taken to be neutral, and the electrons stay in their lowest state that was found. Their total spin is free to change, which a real flight may be too quick for, and would then cost more. There are no vibrations, which would spread the threshold, and no spin–orbit coupling, which would lower it for a heavy open-shell atom. It isn't the ion energy at which sputtering begins, since an ion passes on only part of its energy, and that has to be turned outwards.", "check_against_measurements": "Three thresholds in r²SCAN were checked against electron-beam damage. A threshold's largest part is the energy to free an atom, which was checked by 24 elements' cohesive energies, without zero-point or spin–orbit terms. In r²SCAN those are a mean of 0.36 eV (6%) off, and the differences between elements 0.51 eV (25%), of which 94% have the right sign. The three thresholds meet the marks that were set beforehand, and those differences miss theirs, of 20%. Neither check has a surface of this sort, so it's unchecked.", "slab": "Zn₆₄F₁₆O₅₆, over 134 Å². The slab was cut from the bulk crystal, with 4 bilayers, of which the lowest 2 are held. Its back is bare and relaxed. The modified layer is the lowest, in r²SCAN+rVV10 in our DFT code, of those that learned potentials proposed after 30,683 trial structures. A plasma leaves a layer that is less ordered, and often thicker. Its lattice is r²SCAN+rVV10's, from our DFT code. Its free atoms were relaxed in r²SCAN in VASP, to a largest force of 0.02 eV/Å.", "threshold_in_r²SCAN": {"eV": 11.8, "between_eV": [11.46, 12.09], "found": "as the middle of those two kicks, to within 2.7%", "the_Zn_leaves_just_above_it_as": "ZnF₂"}, "doubts": ["Some of these results are doubtful; see the notes after them."], "the_kicked_atoms": {"about": "In r²SCAN, before the kick. Bonds are judged by distance, up to 1.25 times the covalent radii's sum, but none is counted between a compound's cations, and only one for an H on a non-metal. Bader's charges scatter by about 0.1 e between like atoms.", "kicked_mass_Da": 84.4, "depth_of_the_Zn_under_the_highest_atom_Å": 0.75, "bonds_to_the_rest_Å": {"Zn–O": [1.97], "Zn–F": [1.9, 1.95], "F–Zn": [1.9]}, "bonds_within_the_group_Å": {"Zn–F": [1.9]}, "Bader_charges_e": {"the_kicked_Zn": 1.41, "the_whole_group": 0.68, "mean_of_the_atoms_that_hold_it": {"F": -0.73, "O": -1.26, "Zn": 1.41}}, "the_slab's_gap_on_these_k_points_eV": 1.32}, "frozen_removal_energy": {"about": "The energy to take the kicked atoms far away with every atom frozen, theirs and the slab's, as single points on the r²SCAN structure. The slab and the free atoms are each neutral, and each the lowest that a few starting spins led to. The other methods start from r²SCAN's electronic states, and only rVV10 has long-range dispersion. Nothing relaxes, so it's more than a desorption energy.", "eV": {"r²SCAN": 8.42, "r²SCAN+rVV10": 8.63, "PBEsol": 8.02, "RPBE": 6.54, "HSE06": 8.48}, "the_methods": "agree that it costs energy", "spread_eV": 2.09, "spread_%_of_r²SCAN's": 24.8, "moments_in_r²SCAN_μB": {"free ZnF": 1, "the slab that is left": 0.92}}, "trials_in_r²SCAN": [{"kick_eV": 9.741, "outcome": "ZnF₂ comes clear, but would fall back", "after_fs": 322, "steps_calculated": 126, "highest_rise_of_the_group's_centre_Å": 4.81, "spare_eV": -0.31, "drift_of_the_total_energy_%_of_the_kick": 7.4}, {"kick_eV": 10.28, "outcome": "ZnF₂ comes clear, but would fall back", "after_fs": 322, "steps_calculated": 130, "highest_rise_of_the_group's_centre_Å": 5.15, "spare_eV": -0.26, "drift_of_the_total_energy_%_of_the_kick": 7.5}, {"kick_eV": 10.85, "outcome": "the Zn turned back", "after_fs": 284, "steps_calculated": 112, "highest_rise_of_the_group's_centre_Å": 5.08, "drift_of_the_total_energy_%_of_the_kick": 6.0}, {"kick_eV": 11.46, "outcome": "ZnF₃ comes clear, but would fall back", "after_fs": 252, "steps_calculated": 105, "highest_rise_of_the_group's_centre_Å": 5.47, "binding_that_remains_eV": 1.81, "spare_eV": -1.56, "gained_by_changes_of_spin_state_eV": 0.03, "drift_of_the_total_energy_%_of_the_kick": 4.9}, {"kick_eV": 12.09, "outcome": "ZnF₂ leaves", "after_fs": 186, "steps_calculated": 83, "highest_rise_of_the_group's_centre_Å": 4.99, "binding_that_remains_eV": 0.38, "spare_eV": 0.31, "drift_of_the_total_energy_%_of_the_kick": 5.1}], "the_slowest_flight_that_left": {"about": "In r²SCAN, after the kick of 12.09 eV. The rise, the kinetic energy and the pull are along the normal, for the centre of mass of the kicked atoms with any ligands that hung on them, less any that have broken away. Their moment is that within the PAW spheres, which hold only part of it.", "columns": ["fs", "rise_Å", "kinetic_energy_eV", "the_cell's_potential_energy_eV", "pull_back_eV_per_Å", "moment_μB"], "rows": [[9.93, 0.52, 11.21, 0.85, 2.59, 0.0], [20.69, 1.04, 9.81, 2.01, 2.91, 0.0], [31.98, 1.56, 8.25, 3.21, 3.34, 0.0], [44.39, 2.07, 6.53, 4.34, 3.42, 0.0], [58.72, 2.58, 4.67, 5.51, 3.66, 0.0], [73.52, 3.01, 3.0, 6.36, 3.66, 0.0], [95.9, 3.52, 2.02, 6.38, 0.09, 0.0], [121.77, 4.03, 1.25, 7.1, 1.82, 0.0], [156.18, 4.53, 0.85, 7.6, -0.57, 0.0]], "hardest_pull_eV_per_Å": 4.01, "at_a_rise_of_Å": 2.73, "as_ZnF₂_comes_clear": {"angle_from_the_normal_deg": 25, "kinetic_energy_of_its_sideways_motion_eV": 0.24, "kinetic_energy_of_its_rotation_and_vibration_eV": 0.46, "kinetic_energy_of_the_slab_eV": 2.31, "largest_move_of_an_atom_of_the_slab_Å": 4.19}}, "tests_of_the_method": {"The frozen removal energy in r²SCAN on a shifted 2×2 mesh": {"eV": 8.43, "difference_eV": 0.01, "difference_%": 0.1}}, "structure": {"about": "In Å, with atoms counted from 0.", "cell": [[12.903, 0.0, 0.0], [0.0, 10.392, 0.0], [0.0, 0.0, 26.0]], "symbols": ["Zn", "Zn", "Zn", "Zn", "Zn", "Zn", "Zn", "Zn", "O", "O", "O", "O", "O", "O", "O", "O", "Zn", "Zn", "Zn", "Zn", "Zn", "Zn", "Zn", "Zn", "O", "O", "O", "O", "O", "O", "O", "O", "Zn", "Zn", "Zn", "Zn", "Zn", "Zn", "Zn", "Zn", "O", "O", "O", "O", "O", "O", "O", "O", "Zn", "Zn", "Zn", "Zn", "Zn", "Zn", "Zn", "Zn", "O", "O", "O", "O", "O", "O", "O", "O", "Zn", "Zn", "O", "O", "Zn", "Zn", "O", "O", "Zn", "Zn", "O", "Zn", "Zn", "O", "Zn", "Zn", "O", "O", "Zn", "Zn", "O", "O", "Zn", "Zn", "O", "Zn", "Zn", "O", "Zn", "Zn", "O", "O", "Zn", "Zn", "O", "O", "Zn", "Zn", "O", "Zn", "Zn", "O", "F", "Zn", "Zn", "O", "O", "Zn", "Zn", "O", "O", "Zn", "Zn", "O", "Zn", "Zn", "O", "F", "F", "F", "F", "F", "F", "F", "F", "F", "F", "F", "F", "F", "F", "F"], "positions": [[1.607, 5.359, 2.344], [1.607, 0.163, 2.344], [4.833, 5.359, 2.344], [4.833, 0.163, 2.344], [8.059, 5.359, 2.344], [8.059, 0.163, 2.344], [11.284, 5.359, 2.344], [11.284, 0.163, 2.344], [1.611, 1.972, 2.0], [1.611, 7.168, 2.0], [4.837, 1.972, 2.0], [4.837, 7.168, 2.0], [8.062, 1.972, 2.0], [8.062, 7.168, 2.0], [11.288, 1.972, 2.0], [11.288, 7.168, 2.0], [12.901, 2.578, 2.815], [12.901, 7.774, 2.815], [3.224, 2.578, 2.815], [3.224, 7.774, 2.815], [6.45, 2.578, 2.815], [6.45, 7.774, 2.815], [9.676, 2.578, 2.815], [9.676, 7.774, 2.815], [12.897, 4.541, 2.964], [12.897, 9.737, 2.964], [3.22, 4.541, 2.964], [3.22, 9.737, 2.964], [6.446, 4.541, 2.964], [6.446, 9.737, 2.964], [9.672, 4.541, 2.964], [9.672, 9.737, 2.964], [-0.001, 5.179, 4.878], [-0.001, 10.376, 4.878], [3.225, 5.179, 4.878], [3.225, 10.376, 4.878], [6.45, 5.179, 4.878], [6.45, 10.376, 4.878], [9.676, 5.179, 4.878], [9.676, 10.376, 4.878], [0.003, 1.941, 4.765], [0.003, 7.137, 4.765], [3.228, 1.941, 4.765], [3.228, 7.137, 4.765], [6.454, 1.941, 4.765], [6.454, 7.137, 4.765], [9.68, 1.941, 4.765], [9.68, 7.137, 4.765], [1.616, 2.556, 5.675], [1.616, 7.752, 5.675], [4.841, 2.556, 5.675], [4.841, 7.752, 5.675], [8.067, 2.556, 5.675], [8.067, 7.752, 5.675], [11.293, 2.556, 5.675], [11.293, 7.752, 5.675], [1.612, 4.53, 5.758], [1.612, 9.726, 5.758], [4.838, 4.53, 5.758], [4.838, 9.726, 5.758], [8.064, 4.53, 5.758], [8.064, 9.726, 5.758], [11.289, 4.53, 5.758], [11.289, 9.726, 5.758], [1.613, 5.196, 7.615], [1.614, 10.353, 7.631], [1.613, 1.935, 7.561], [1.613, 7.159, 7.59], [0.0, 2.587, 8.453], [0.0, 7.775, 8.554], [0.001, 4.541, 8.559], [0.001, 9.745, 8.57], [12.903, 5.085, 10.433], [3.226, 10.382, 10.455], [12.903, 7.063, 10.407], [4.839, -0.667, 13.282], [1.613, 7.691, 11.302], [4.839, 9.723, 11.318], [4.839, 5.196, 7.615], [4.839, 10.353, 7.631], [4.839, 1.935, 7.561], [4.839, 7.159, 7.59], [3.226, 2.587, 8.453], [3.226, 7.775, 8.554], [3.227, 4.541, 8.559], [3.227, 9.745, 8.57], [16.129, 5.085, 10.433], [6.452, 10.382, 10.454], [16.129, 7.063, 10.407], [8.065, -0.667, 13.282], [4.839, 7.691, 11.302], [8.065, 9.723, 11.318], [8.065, 5.196, 7.615], [8.065, 10.353, 7.631], [8.065, 1.935, 7.561], [8.065, 7.159, 7.59], [6.452, 2.587, 8.453], [6.452, 7.775, 8.554], [6.452, 4.541, 8.559], [6.452, 9.746, 8.57], [19.355, 5.085, 10.433], [9.677, 10.382, 10.454], [19.355, 7.063, 10.407], [11.291, -0.667, 13.282], [8.064, 7.691, 11.302], [11.29, 9.723, 11.318], [6.455, 1.923, 10.269], [11.29, 5.196, 7.615], [11.291, 10.353, 7.631], [11.29, 1.935, 7.561], [11.29, 7.159, 7.59], [9.677, 2.587, 8.453], [9.677, 7.775, 8.554], [9.678, 4.542, 8.559], [9.678, 9.746, 8.57], [22.58, 5.085, 10.433], [12.903, 10.382, 10.454], [22.58, 7.063, 10.407], [14.516, -0.667, 13.282], [11.29, 7.691, 11.302], [14.516, 9.723, 11.318], [8.07, -2.618, 13.231], [3.229, 1.923, 10.269], [17.742, 4.645, 11.358], [12.904, 0.0, 14.032], [12.906, 12.315, 10.269], [3.227, 0.0, 14.032], [4.845, -2.618, 13.231], [6.453, 0.0, 14.032], [20.968, 4.647, 11.359], [14.517, 4.646, 11.359], [14.522, -2.618, 13.231], [11.297, -2.618, 13.231], [9.678, 0.0, 14.032], [11.291, 4.645, 11.358], [22.583, 1.923, 10.269]], "held_atoms": [0, 1, 2, 3, 4, 5, 6, 7, 8, 9, 10, 11, 12, 13, 14, 15, 16, 17, 18, 19, 20, 21, 22, 23, 24, 25, 26, 27, 28, 29, 30, 31, 32, 33, 34, 35, 36, 37, 38, 39, 40, 41, 42, 43, 44, 45, 46, 47, 48, 49, 50, 51, 52, 53, 54, 55, 56, 57, 58, 59, 60, 61, 62, 63], "kicked_atoms": [75, 126], "direction_of_the_kick": [0, 0, 1], "moves_of_over_0.2_Å_by_the_end_of_the_trial_at_12.09_eV": {"Zn 73": [0.06, 0.06, 0.3], "Zn 75": [0.09, -0.68, 4.8], "O 77": [0.03, 0.11, 0.31], "Zn 87": [-0.05, 0.05, 0.2], "O 88": [0.1, 0.07, 0.17], "Zn 89": [-0.11, -0.16, 0.26], "Zn 90": [-0.02, 0.34, 0.12], "O 91": [-0.04, 0.13, 0.31], "Zn 97": [-0.04, -0.01, 0.23], "Zn 101": [-0.03, 0.0, 0.23], "O 102": [-0.05, 0.13, 0.26], "Zn 104": [0.01, 0.14, 0.17], "Zn 116": [0.04, -0.02, 0.21], "Zn 118": [0.41, -0.33, 0.7], "O 120": [0.07, -0.03, 0.31], "F 121": [-0.83, 0.04, 0.23], "F 124": [0.09, -0.3, -0.04], "F 126": [1.9, -2.4, 5.65], "F 127": [-2.68, 2.24, 2.32], "F 128": [0.48, -1.15, 3.98], "F 131": [0.47, -0.24, -0.01], "F 133": [-0.15, -0.04, 0.19]}}, "notes_on_the_results": {"doubts": ["At 11.46 eV much binding remained where the trajectory stopped, 1.81 eV (16% of the kick). That usually means that the fragment still shares charge with the slab, which r²SCAN exaggerates. Any further loss to the slab is neglected."]}, "run_times": ["r²SCAN relaxation in VASP (136 atoms): 1,228 s on 32 vCPUs (AMD EPYC).", "single point in VASP (r²SCAN), 8 runs (132 to 136 atoms): 133 to 1,833 s each on 32 vCPUs (AMD EPYC, Intel Xeon).", "single points of a free atom or molecule in VASP, in several spin states (r²SCAN), 5 runs (2 to 4 atoms): 55 to 156 s each on 16 vCPUs (AMD EPYC, Intel Xeon).", "a leg of a r²SCAN trajectory in VASP, 18 runs (136 atoms): 1,373 to 5,252 s each on 32 vCPUs (AMD EPYC, Intel Xeon).", "single points in VASP (r²SCAN, r²SCAN+rVV10, PBEsol, RPBE), 2 runs (134 to 136 atoms): 342 to 1,782 s each on 32 vCPUs (AMD EPYC, Intel Xeon).", "single points of a free atom or molecule in VASP, in several spin states (r²SCAN, r²SCAN+rVV10, PBEsol, RPBE) (2 atoms): 118 s on 16 vCPUs (Intel Xeon).", "r²SCAN single point in VASP, with Bader's charges by critic2 (136 atoms): 185 s on 32 vCPUs (Intel Xeon).", "single points in VASP (r²SCAN, HSE06), 2 runs (134 to 136 atoms): 1,867 to 6,995 s each on 32 vCPUs (AMD EPYC, Intel Xeon).", "single points of a free atom or molecule in VASP, in several spin states (r²SCAN, HSE06) (2 atoms): 94 s on 16 vCPUs (AMD EPYC)."]}